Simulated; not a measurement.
{"formula": "Nb4Co5As5", "space_group": "I-4", "property": "refractive index and optical absorption", "method": {"name": "r²SCAN by independent particles, moved to HSE06's gap, without excitons, local fields, phonons or spin–orbit coupling", "program": "dft", "known_error": "In our tests on 54 crystals with direct gaps over 1.2 eV, it missed the refractive index measured below the gap by 3% on average, while Abbe numbers were about a quarter too high, and absorption near the edge was often only half the measured."}, "notes": ["The onsets share the error of HSE06's gap. In our tests on eight compounds of Cr, Fe, Co or Ni without moments, HSE06's gap was always wider than the measured one, by 0.5 to 2.3 eV, about as much as it lay above plain r²SCAN's.", "Coordinates of k are in the reciprocal axes of the conventional cell.", "The remaining notes are on the crystal's structure and ground state.", "The gap in r²SCAN is typically 20 to 30% too narrow, by our tests."], "caution": "Some of these results are doubtful; see the notes after them.", "values": {"refractive_index_at_long_wavelengths": 4.11, "electronic_permittivity": 16.9, "refractive_index_at_589_nm": 5.35, "refractive_index_at_589_nm_by_polarisation": {"across c": 5.31, "along c": 5.43}, "birefringence_at_long_wavelengths": 0.014, "birefringence_at_589_nm": 0.124, "abbe_number": null, "onset_of_direct_absorption_at_1_per_μm_eV": 1.95, "onset_above_band_gap_eV": 0.18, "onset_of_direct_absorption_at_10_per_μm_eV": 2.16, "direct_absorption_at_589_nm_per_μm": 6.8, "efficiency_of_an_ideal_solar_cell_0.5_μm_thick_by_direct_absorption_percent": 21.4}, "structure": {"cell": {"a": 8.86, "c": 5.655}, "sites": [["Nb", "8g", 0.098, 0.2004, 0.2522], ["Co", "2a", 0, 0, 0], ["Co", "8g", 0.106, 0.7093, 0.4871], ["As", "2c", 0, 0.5, 0.25], ["As", "8g", 0.0944, 0.2127, 0.7516]], "relaxed_in": "r²SCAN", "starting_structure": "a calculated one from the Open Quantum Materials Database"}, "ground_state": {"method": "r²SCAN", "program": "dft", "energy_above_hull_meV_per_atom": 0, "magnetic_order": "none"}, "notes_on_the_results": {"notes": ["Every transition is moved up by 0.56 eV, which makes the least direct gap 1.89 eV, as in HSE06. The band gap in HSE06 is 1.77 eV, and without phonons nothing is absorbed between the two.", "The transition across r²SCAN's least direct gap, at a point near k = (0, 0, 0.67), is weak: its Kane energy 2|p|²/m is 0.03 eV, as a mean over polarisations (0.00 across c and 0.10 along c). The first transition at that point whose mean Kane energy is 1 eV or more lies 1.17 eV higher.", "The polarisations' onsets lie close together: their spread, from where one reaches 1 per μm to where all do, is 0.01 eV.", "Up to 9 eV, the mean ε₂, smoothed, has a peak of 30 at 3.2 eV.", "Light of 589 nm lies above the direct gap, so the index there is the real part of a complex one, which we haven't tested and which can change fast with the wavelength. The mean index rises by 0.6711 from 656 to 486 nm, for an Abbe number of 6.5, which doesn't count, since the crystal absorbs at or near those wavelengths.", "Sunlight (AM1.5G) offers 20.5 mA/cm² above the band gap of 1.77 eV, of which a film 500 nm thick on a mirror, with no reflection at its front, absorbs 15.9 by direct transitions. With only the radiative loss of a perfect absorber with that gap, a film's efficiency would be 21.4%."]}, "run_times": {"this_property": ["HSE06 single point with band energies (14 atoms, 81 k-points, bands at 7 k-points): 87 s on 16 vCPUs (AMD EPYC).", "r²SCAN single point with independent-particle optics, 2 runs (14 atoms, 96 k-points): 41 s (1 k-point for the optics, 64 empty bands) and 7.8 min (91 empty bands) on 4 vCPUs (AMD EPYC).", "Together these used 57 vCPU-minutes."]}}